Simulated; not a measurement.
{"fragment": "Si2H6", "formula": "Si2H6", "covered_by": "F*, 8 in the cell, or 5.1 a nm²", "face": "IrSi(011)", "about": "Part of a network of reactions for the thermal atomic layer deposition of IrSi on itself. The slab was cut from the crystal at rev-vdW-DF2's lattice (a = 5.556, b = 3.295, c = 6.265 Å), and is 7.4 Å thick, with its lowest 50% of atoms held and Si outermost. In rev-vdW-DF2 it had the lowest surface energy, by only 1 to 3%, of 38 endings of 9 low-index faces that aren't polar, each in its smallest cell, at chemical potentials midway between those of the film's equilibria with its two neighbouring solids. In rev-vdW-DF2's tests of this slab with Cl, CO and an adatom, a finer k-mesh than the energies' moved an energy of adsorption by up to 0.03 eV (1.6%), and more held layers by 0.07 eV (4.1%), where the percentages are of those energies' mean size.", "method": "Plane-wave PAW DFT in our DFT code. rev-vdW-DF2 made the structures and vibrations, from starts that learned potentials proposed, and r²SCAN+rVV10, optB88-vdW and RPBE are single points on those structures. optB88-vdW is close kin to rev-vdW-DF2, so their agreement shows little. RPBE has no dispersion, so it binds large fragments too weakly, to the slab and to each other. A star marks what is adsorbed. Energies are electronic, with no zero-point energy unless they say so. PET-MAD ran with D3 dispersion. The slab is Ir48Si48, with its lowest 48 atoms held, in a cell of 1.57 nm² by 27.5 Å, with a dipole correction. Its k-mesh is 2×2 shifted for structures and 2×2 shifted for energies, which are extrapolated from a Gaussian smearing of 0.2 eV. Each energy had a search for lower electronic states. rev-vdW-DF2's also tested for a magnet, and the other methods have spin only where it found one. In a bond or a structure the slab's atoms are marked (s) and the layer's (l), and z is from the slab's highest atom under the layer alone. Atoms count as bonded within 1.22 times the sum of their covalent radii plus 0.1 Å, and hollows of different stacking aren't told apart. Wavenumbers are with the slab held still, so by the reduced mass the stretch of a bond to one of its atoms is too low, by up to about half where that atom is much the lighter. The layer is held still too, so the stretch of a heavy atom's bond to one of its light atoms can be several times too low. The layer's copies are spectators, and whatever the equation names is added to them. Every structure has that same count, which stay whole on the slab but are arranged anew, and its energy is taken against the layer alone, as its own search arranged it, which needn't be the lowest way. What is added can squeeze the spectators into the rest of a small cell, which can cost more than on a wide face at this coverage. Only a metal atom that is added, bare or in a complex, may bond to spectators, and not if one of its ligands is their like. Any other bond to one counts as another species, and so as another step. Whether such a layer would form, or last at a process's temperature, isn't tested here.", "the_layer_alone_in_rev-vdW-DF2": {"copies_by_their_bonds": {"F to 1 Si": 8}}, "known_errors": ["Against 9 binding energies of H, O and small molecules on Ru, Rh and Ir, derived from measurements, the mean absolute error was 0.33 eV (29% of the mean size) in rev-vdW-DF2, 0.49 (43%) in r²SCAN+rVV10, 0.33 (29%) in optB88-vdW and 0.29 (25%) in RPBE. In rev-vdW-DF2, all of them were too strong. RPBE's error is mostly that of NH₃ and two alkanes, which it binds too weakly or not at all. In rev-vdW-DF2, 7 differences between them of over 0.2 eV (0.61 on average) were 25% off, and 100% had the right sign. So rev-vdW-DF2 missed our pass mark (0.2 eV and 25%, with differences under 50% off and 85% right in sign). Trends between faces are barely tested. No measured case had a halogen, a precursor or a large ligand, or was on Mo or a compound.", "That check is of clean faces. Among spectators only two values were checked, water's binding among O on Ru and CO's barrier to burning among O on Rh (with 0.44 of a layer, against the measured 0.5), and the mean absolute error was 0.18 eV (20% of the mean size) in rev-vdW-DF2, 0.33 (37%) in r²SCAN+rVV10, 0.18 (21%) in optB88-vdW and 0.27 (30%) in RPBE. These are too few for a pass.", "A lower arrangement may exist. A fragment that is no step's reactant has seldom had such a start.", "Of 161 random states and tops on covered faces, a search twice as long from another seed found one lower by over 0.1 eV for 29 (18%), by 1.12 eV at most, and only a higher one for 25. It found one for 1 of the 2 that had none.", "In 14 random cases with no spin in the narrower cells, VASP's r²SCAN+rVV10 gave the saddles' heights over their two ends within 0.008 eV of this program's on average (1.0% of their mean size), and 0.04 eV at worst."], "search": "The learned potential PET-MAD relaxed 56 starts, and then 32 changes to the lowest. The starts brought the free molecule down onto the layer or into a hole in it, or took its poses from the clean face, so a lower form may lie behind a barrier. Some were set aside, as it broke up (22 starts); a spectator rose out of contact with the slab (5 starts); one of the slab's atoms left its site (1 start). Another learned potential relaxed the lowest again. DFT relaxed 5 of the proposed structures.", "reaction": "Si2H6(g) → Si2H6*", "its_energy_eV": {"covered": {"rev-vdW-DF2": -0.8, "r²SCAN+rVV10": -0.87, "optB88-vdW": -0.87, "RPBE": 0.27, "range": "1.14 eV, 162% of their mean size (0.07 eV without RPBE)", "signs": "differ, but only by RPBE's"}}, "in_rev-vdW-DF2": {"bonded": "H to 1 Ir", "bonds_to_the_slab_Å": {"H6–Ir(s)": [1.92]}, "own_bonds_Å": {"Si1–H2": 1.57, "Si1–H3": 1.49, "Si1–H4": 1.49, "Si1–Si5": 2.37, "Si5–H6": 1.57, "Si5–H7": 1.49, "Si5–H8": 1.49}, "bader_charge_e": 0.27, "bader_charges_e": {"Si1": 1.93, "H2": -0.55, "H3": -0.61, "H4": -0.61, "Si5": 1.88, "H6": -0.54, "H7": -0.61, "H8": -0.61}, "work_function_eV": {"the_layer_alone": 6.68, "with_it": 6.02}, "wavenumbers_cm-1": "62 104 120 148 171 259 295 399 404 433 531 583 712 780 796 831 894 911 1693 1787 2179 2185 2203 2213", "to_the_nearest_spectators_Å": ["H4–F(l) 2.44", "Si1–F(l) 2.90", "Si5–F(l) 3.24"], "structure_Å": "Si1 0.00 0.00 2.61; H2 0.07 -0.62 1.17; H3 0.95 -0.78 3.44; H4 -1.40 -0.19 3.06; Si5 0.59 2.29 2.54; H6 0.44 2.79 1.06; H7 -0.32 3.14 3.34; H8 2.02 2.56 2.87; Ir(s) 0.18 3.43 -0.73; F(l) -3.35 -0.25 1.58; F(l) 2.70 0.27 1.59; F(l) -2.36 3.25 1.61"}, "notes": ["So that value says nothing of the layer's effect, and isn't given."], "doubts": ["Some of these results are doubtful; see the notes after them."], "notes_on_the_results": {"doubts": ["In rev-vdW-DF2 1 of 5 starts of Si2H6* didn't stay as they were. The lowest of those became SiH3SiH2* + H*, 0.11 eV below the given state, which may be short-lived.", "On PET-MAD 27 of 56 starts of Si2H6* broke up, so it may split where it reaches the slab, as most of those starts put it in a ready hole in the layer. Its state is only the lowest that stayed whole."]}, "run_times": ["a search for a fragment's layers with the learned potential PET-MAD (120 atoms): 2,787 s on 16 vCPUs (AMD EPYC).", "anneals by molecular dynamics, and relaxations with a learned potential, and not DFT (104 atoms): 129 s on one shared H100.", "relaxations with a learned potential, and not DFT, 2 runs (104 to 112 atoms): 2 to 4 s each on one shared H100.", "rev-vdW-DF2 relaxation of a slab in our DFT code, 6 runs (104 to 112 atoms): 118 to 541 s each on 16 vCPUs (AMD EPYC, Intel Xeon).", "rev-vdW-DF2 single point on a slab in our DFT code, with a search for lower electronic states, 4 runs (104 to 112 atoms): 58 to 383 s each on 16 vCPUs (AMD EPYC, Intel Xeon).", "a search for a fragment's poses with the learned potential PET-MAD (104 atoms): 330 s on 16 vCPUs (Intel Xeon).", "a search for a fragment's poses among spectators with the learned potential PET-MAD (112 atoms): 595 s on 16 vCPUs (AMD EPYC).", "r²SCAN+rVV10 single point on a slab in our DFT code, with a search for lower electronic states, 2 runs (104 to 112 atoms): 242 to 459 s each on 16 vCPUs (AMD EPYC, Intel Xeon).", "optB88-vdW single point on a slab in our DFT code, with a search for lower electronic states, 2 runs (104 to 112 atoms): 71 to 88 s each on 16 vCPUs (Intel Xeon).", "RPBE single point on a slab in our DFT code, with a search for lower electronic states, 2 runs (104 to 112 atoms): 39 to 92 s each on 16 vCPUs (Intel Xeon).", "rev-vdW-DF2 force constants of an adsorbate by finite differences in our DFT code, 2 runs (112 atoms): 590 to 822 s each on 16 vCPUs (AMD EPYC, Intel Xeon)."]}